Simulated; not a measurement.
{"formula": "HfV2F8", "space_group": "C2/m", "property": "magnetic ground state among collinear orders", "method": {"name": "r²SCAN+U (U = 1 eV on V)", "program": "dft", "known_error": "On oxides and halides with a U in our tests, it told rightly whether a magnet has a net moment or is an antiferromagnet in 158 of 184, missed measured ordered moments by 0.3 μB on average, and gave an order to 10 of 11 that really have none. Its competing phases and elements may have used any of our builds. Put on one zero, their energies agreed within 0.13 meV per atom in nine of ten, but about one magnetic run in fifty ended in another state."}, "notes": ["The moments are spins alone, and a site's is that within a sphere whose radius is about 0.4 of its atom's shortest bond.", "The values with spin–orbit coupling rest on a further run, with no atom moved and the spins started along c. All the others leave it out.", "In our tests on five chlorides and bromides, the gap in r²SCAN with a U was up to 1.5 eV too narrow. We have tested no fluoride, whose gap may be several eV too narrow."], "caution": "Some of these results are doubtful; see the notes after them.", "structure": {"cell": {"a": 9.569, "b": 7.087, "c": 4.289, "beta": 93.86}, "sites": [["Hf", "2a", 0, 0, 0], ["V", "4i", 0.3823, 0, 0.7372], ["F", "4i", 0.1667, 0, 0.7446], ["F", "4i", 0.3998, 0, 0.2404], ["F", "8j", 0.0986, 0.2075, 0.246]], "relaxed_in": "r²SCAN+U (U = 1 eV on V)", "starting_structure": "a calculated one from the Alexandria database"}, "values": {"magnetic_order": "antiferromagnetic", "kind_of_order_is_decided_in_this_method": true, "net_moment_μB_per_formula_unit": 0.0, "site_moments_μB": {"V": [2.26, -2.26]}, "with_spin_orbit": {"sizes_of_spin_moments_μB": {"V": 2.26}}, "without_it_on_the_same_k_points": {"sizes_of_spin_moments_μB": {"V": 2.26}}, "list_of_orders": [{"order": "the ground state's order (spins opposed in all of the V–V pairs at 3.13 Å, all at 3.18 Å, none at 4.29 Å and all at 4.69 Å)", "energy_meV_per_magnetic_atom": -22}, {"order": "spins opposed in all of the V–V pairs at 3.13 Å, all at 3.18 Å, none at 4.29 Å and none at 4.69 Å", "energy_meV_per_magnetic_atom": -22}, {"order": "spins opposed in all of the V–V pairs at 3.13 Å, all at 3.18 Å, none at 4.29 Å and half at 4.69 Å", "energy_meV_per_magnetic_atom": -22}, {"order": "spins opposed in all of the V–V pairs at 3.13 Å, none at 3.18 Å, all at 4.29 Å and none at 4.69 Å", "energy_meV_per_magnetic_atom": -15.4}, {"order": "parallel spins", "energy_meV_per_magnetic_atom": 0}]}, "ground_state": {"method": "r²SCAN+U", "program": "dft", "energy_above_hull_meV_per_atom": 58}, "notes_on_the_results": {"notes": ["By their coarse meshes of k-points, the list's energies can be several meV off.", "Spins are opposed in all of the V–V pairs at 3.08 Å and in all at 3.14 Å. The spins form alternating (100) layers, 2.2 to 2.5 Å apart. The pairs that F bridges at over 140° are V–F–V at 4.29 Å (171°), all parallel.", "This is the lowest state found from 13 collinear starts. The list's distances and energies, per V, are from rougher runs with fewer k-points, on the structure relaxed from parallel spins. With the two compared states relaxed and with the full k-points, this state lies 27 meV per V below parallel spins. The list leaves out further states, from −15.2 up."]}}